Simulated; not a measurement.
{"property": "XPS core-level shifts at a defect", "host": "hexagonal La₂O₃", "formula": "La2O3", "space_group": "P-3m1", "defect": "Sb on a site of La", "symbol": "Sb_La(0)", "charge": 0, "series": ["Core-level shifts of Sb in hexagonal La₂O₃", "Core-level shifts of the host's atoms around a guest on a site of La in hexagonal La₂O₃"], "method": "Every value is calculated by DFT, and not measured, in the plane-wave PAW program VASP 6.6.1. The cell has 120 sites, on a lattice from r²SCAN in our DFT code, with one mean-value k-point, a cutoff of 410 eV and the PAW files La, O and Sb_d_GW. The start is the lowest state of this charge in an earlier search of many sites, shapes and spins, in r²SCAN and HSE06. Its relaxation is in the meta-GGA r²SCAN, as a closed shell. That state's bonds, charges and core levels are used to choose at most three atoms, within 5.5 Å of the defect. On that structure, r²SCAN, the screened hybrid HSE06 and the GGA PBEsol give each one's binding energy as the difference of two total energies (ΔSCF), without and with a whole core hole. Its electron leaves the cell, the valence electrons relax, and the atoms and the other core electrons are held. The hole has no spin, and there is no spin–orbit coupling. Such an energy holds a constant of the PAW file, so only its shift is given, from a reference in the same supercell. Our own code aligns each cell with the perfect one by its far atoms' core levels, and takes out the potential of a charged defect's images, as Kumagai and Oba's point charges (Phys. Rev. B 89, 195205) in the crystal's calculated static permittivity. Bader charges are from critic2, with the smooth valence density summed in the whole density's basins, so they can differ from all-electron ones. The warm-ups start from neutral atoms' density, which in a charged cell draws a harmless warning from VASP's mixer (BRMIX).", "definitions": "A positive shift is to a higher binding energy. It's that between two peaks of one sample, with one Fermi level, in the limit of few defects. A defect that moves the Fermi level also moves all the peaks together, which isn't counted. A charged defect's own potential is counted, with no screening by free carriers or by a nearby defect of the other sign. The initial-state part is from the Kohn–Sham core level in the ground state, and the screening part is the rest, which is negative where the electrons screen the hole better than at the reference. The final state is the one that an SCF with a closed shell reached, and there are no satellites, widths or intensities. Few atoms lie beside a dilute defect, so a shift doesn't show that its peak could be seen. A small v is a vacancy.", "lab_check": "This method missed its lab check, whose mark was a mean miss of 25%. On 36 shifts of a host's atom with one or two known bonds changed, r²SCAN's mean miss was 0.63 eV, or 56% of the measured shifts' mean size (59% in HSE06 and 52% in PBEsol). Of the 34 that were measured at 0.3 eV or more, it gave 33 the right sign and 1 almost no shift, but it gave the smaller shift of Si–H in silicon the wrong sign. All are lines of O, C, Si, Ge or As, so no metal's line was checked, and none was measured at a lone defect in a bulk crystal. They are of the same bond at a surface, at an interface or in a film, where its strain, screening and charge differ. Our shift was too large in 13 of the 14 where our defect was charged (mostly O–H), and too small in 15 of the 22 where it was neutral. On 6 shifts between two forms of a guest, mostly in heavily doped or implanted samples, r²SCAN's mean miss was 2.55 eV (89%), with every sign right. Most of that miss is from two shifts in SiO₂ between forms of opposite charge, which it made about 2.5 times too large.", "known_error": "In our tests in r²SCAN, a cell about twice as large moved 35 shifts at 16 charged defects by a mean 0.02 eV (1.5% of their mean size) and at most 0.08, and 12 shifts at 6 neutral ones by a mean 0.04 eV (6%) and at most 0.15, at a deep defect in silicon. A cutoff of 600 eV with harder PAW files for the light elements moved 20 shifts by a mean 0.01 eV (0.7%). Like atoms' core levels in the perfect cells differ by up to 0.04 eV, and mostly by under 0.01, so a shift of under 0.1 eV means little. Searching 47 defects again, with three times the random moves, found a state that was over 0.1 eV lower at 5 of their 154 stable charges (3%), all in oxides.", "lines": [{"line": "Sb 3d", "atom": "Sb1", "which": "the defect's own Sb", "neighbours_in_r²SCAN": "4 O at 2.05 to 2.14 Å", "Bader_charge_in_r²SCAN_e": 1.87, "against": "the line of Sb_La(+2) in the same crystal", "shift_eV": {"r²SCAN": -0.69, "HSE06": -0.62, "PBEsol": -0.6}, "agreement_between_methods": "The three methods agree on the sign. They span 0.09 eV, or 14% of their mean size.", "parts_in_r²SCAN_eV": {"initial_state": -0.7, "screening": 0.01}, "alignment_and_images_included_in_r²SCAN_eV": -0.2, "reference_sites_in_r²SCAN": [{"neighbours": "6 O at 2.02 to 2.07 Å", "Bader_charge_e": 2.91}]}, {"line": "O 1s", "atom": "O2", "which": "the O whose bonds the defect changes most, or one of several such, which is on or near a site of its own, 2.1 Å from the nearest part of the defect", "neighbours_in_r²SCAN": "1 Sb at 2.05 Å and 3 La at 2.43 Å", "Bader_charge_in_r²SCAN_e": -1.36, "against": "the line of O on the same kind of site in the perfect crystal", "shift_eV": {"r²SCAN": 0.6, "HSE06": 0.64, "PBEsol": 0.52}, "shift_from_the_mean_line_of_all_its_sites_eV": {"r²SCAN": 0.73, "HSE06": 0.77, "PBEsol": 0.65}, "agreement_between_methods": "The three methods agree on the sign. They span 0.12 eV, or 20% of their mean size.", "parts_in_r²SCAN_eV": {"initial_state": 0.49, "screening": 0.11}, "alignment_and_images_included_in_r²SCAN_eV": -0.07, "reference_sites_in_r²SCAN": [{"share": 0.33, "neighbours": "6 La at 2.73 Å", "Bader_charge_e": -1.44, "shift_from_the_mean_eV": -0.26}, {"is_this_atom's": true, "share": 0.67, "neighbours": "4 La at 2.37 to 2.45 Å", "Bader_charge_e": -1.36, "shift_from_the_mean_eV": 0.13}]}, {"line": "O 1s", "atom": "O6", "which": "of the O at and around the defect, the one with the largest negative initial-state shift, which is on or near a site of its own, 3.1 Å from the nearest part of the defect", "neighbours_in_r²SCAN": "5 La at 2.43 to 2.83 Å", "Bader_charge_in_r²SCAN_e": -1.41, "against": "the line of O on the same kind of site in the perfect crystal", "shift_eV": {"r²SCAN": -0.23, "HSE06": -0.24, "PBEsol": -0.2}, "shift_from_the_mean_line_of_all_its_sites_eV": {"r²SCAN": -0.49, "HSE06": -0.51, "PBEsol": -0.46}, "agreement_between_methods": "The three methods agree on the sign. They span 0.04 eV, or 18% of their mean size.", "parts_in_r²SCAN_eV": {"initial_state": -0.22, "screening": -0.01}, "alignment_and_images_included_in_r²SCAN_eV": -0.07, "reference_sites_in_r²SCAN": [{"is_this_atom's": true, "share": 0.33, "neighbours": "6 La at 2.73 Å", "Bader_charge_e": -1.44, "shift_from_the_mean_eV": -0.26}, {"share": 0.67, "neighbours": "4 La at 2.37 to 2.45 Å", "Bader_charge_e": -1.36, "shift_from_the_mean_eV": 0.13}]}], "structure_in_r²SCAN": {"shape": "One Sb lies on a 7-fold site of La, with 4 O at 2.05 to 2.14 Å.", "largest_force_eV_per_Å": 0.04, "nearest_and_most_shifted_atoms": {"columns": "atom, x, y and z (Å from the defect's middle), Bader charge (e), and initial-state shift (eV; La 3d, O 1s and Sb 3d) from its own site in the perfect crystal, or for one of the defect's own atoms from its reference", "rows": ["Sb1 0.000 0.000 0.000 +1.87 -0.70", "O2 -0.001 0.003 -2.052 -1.36 +0.49", "O3 0.001 -2.101 -0.402 -1.36 +0.39", "O4 1.826 1.045 -0.396 -1.36 +0.39", "O5 -1.826 1.047 -0.397 -1.36 +0.39", "O6 0.001 2.591 1.785 -1.41 -0.22", "O7 -2.268 -1.307 1.790 -1.41 -0.21", "O8 2.268 -1.308 1.790 -1.41 -0.21", "La9 1.974 1.132 -2.912 +2.10 +0.02", "La10 -1.976 1.131 -2.912 +2.10 +0.02", "La11 0.001 -2.271 -2.919 +2.10 +0.05", "O12 0.000 -0.022 3.859 -1.37 -0.01", "La13 -1.961 1.113 3.193 +2.10 +0.17", "La14 1.961 1.113 3.193 +2.10 +0.16", "La15 -1.926 3.405 0.241 +2.10 +0.04", "La16 1.928 3.404 0.243 +2.10 +0.04"]}, "references": {"Sb_La(+2)": "One O lies between the sites, with 4 La at 2.29 to 2.54 Å and 3 O at 2.83 to 2.86 Å. One Sb lies on a 7-fold site of La, with 6 O at 2.02 to 2.07 Å. A 4-fold site of O is empty, 1.10 Å from the O and 2.65 Å from the Sb. Those two atoms are 3.76 Å apart. The empty site of O is of kind 2 of 2, which has 4 La at 2.37 to 2.45 Å in the perfect crystal."}, "primitive_cell_Å": ["3.9352 0.0000 0.0000", "-1.9676 3.4080 0.0000", "0.0000 0.0000 6.1270"], "supercell_matrix": [[2, 4, 0], [2, -2, 0], [-1, -2, -2]], "nearest_image_Å": 13.6}, "run_times": ["r²SCAN relaxation in VASP, with core levels and a triplet's single point, 2 runs (120 atoms): 2,712 to 5,158 s each on 16 vCPUs (AMD EPYC, Intel Xeon).", "r²SCAN relaxation of the perfect cell in VASP, with core levels (120 atoms): 1,021 s on 16 vCPUs (AMD EPYC).", "r²SCAN single point in VASP, and its Bader charges in critic2, 2 runs (120 atoms): 481 to 816 s each on 16 vCPUs (AMD EPYC).", "r²SCAN single points without a core hole and with each, in VASP, from a semilocal warm-up, 3 runs (120 atoms): 1,166 to 4,836 s each on 16 vCPUs (AMD EPYC, Intel Xeon).", "HSE06 single point without a core hole, in VASP, from a semilocal warm-up, 3 runs (120 atoms): 1,599 to 2,442 s each on 16 vCPUs (AMD EPYC, Intel Xeon).", "HSE06 single point with a core hole, in VASP, from a semilocal warm-up, 6 runs (120 atoms): 1,027 to 2,849 s each on 16 vCPUs (AMD EPYC, Intel Xeon).", "PBEsol single points without a core hole and with each, in VASP, from a semilocal warm-up, 3 runs (120 atoms): 701 to 1,007 s each on 16 vCPUs (AMD EPYC, Intel Xeon).", "PBEsol single point without a core hole, in VASP, from a semilocal warm-up (120 atoms): 292 s on 16 vCPUs (AMD EPYC).", "r²SCAN single point in VASP, for Bader charges, with no result: 3,047 s on 16 vCPUs (AMD EPYC).", "r²SCAN single point in VASP, and its Bader charges in critic2 (120 atoms): 334 s on 32 vCPUs (AMD EPYC)."]}